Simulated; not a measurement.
{"formula": "BiRhTe", "space_group": "Pmn2_1", "property": "Bader charges", "method": {"name": "r²SCAN, with Bader's analysis of the density", "program": "our DFT code", "known_error": "In our tests on over 100 crystals, our DFT code's and VASP's mean charges of an element differed by 0.01 e in the median, and by about 0.3 e at most, in perchlorates, where our DFT code's match a calculation with all the electrons."}, "notes": ["A Bader charge is not an oxidation state: in a salt it's usually smaller, and in an alloy it also counts how the atoms share the space.", "Our own script averages the atoms' charges, and gives any maximum of the density on a bond between two like atoms of a non-metal or metalloid to those atoms.", "Electrons between the atoms, as in an electride, count as an atom's unless the density has a maximum there.", "The values leave out spin–orbit coupling."], "values": {"mean_charges_e": {"Bi": 0.45, "Rh": -0.37, "Te": -0.08}, "mean_basin_volumes_Å3": {"Bi": 26.3, "Rh": 19.3, "Te": 28.0}}, "structure": {"cell": {"a": 4.072, "b": 5.495, "c": 6.571}, "sites": [["Bi", "2a", 0, 0.0242, 0], ["Rh", "2a", 0, 0.2626, 0.3609], ["Te", "2a", 0, 0.4606, 0.727]], "relaxed_in": "r²SCAN", "starting_structure": "a calculated one from the Alexandria database"}, "ground_state": {"method": "r²SCAN", "program": "our DFT code", "energy_above_hull_meV_per_atom": 0, "magnetic_order": "none"}, "run_times": {"this_property": ["Our DFT code, r²SCAN single point with Bader charges (6 atoms, 600 k-points): 37 s on 4 vCPUs (AMD EPYC)."]}}